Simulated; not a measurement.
{"formula": "Zr2PtAl2", "space_group": "P4/mbm", "property": "plasma frequency and Fermi velocity", "method": {"name": "r²SCAN", "program": "The DFT code and BoltzTraP2 26.3.1", "known_error": "In our tests on 28 metals, its plasma frequencies missed the measured ones by 13% in the median and were mostly too high, most of all in the magnets Fe and FeSn, at 1.7 and 2.6 times the measured."}, "notes": ["BoltzTraP2 interpolated the bands from 4845 irreducible k-points. The sums over the Fermi surface are at 300 K, without spin–orbit coupling. The plasma frequency is Drude's, unscreened. All electrons are taken to have one mean free path λ, which isn't calculated. Correlations that make electrons heavier are left out."], "structure": {"cell": {"a": 6.479, "c": 4.349}, "sites": [["Zr", "4g", 0.1694, 0.6694, 0], ["Pt", "2b", 0, 0, 0.5], ["Al", "4h", 0.3601, 0.8601, 0.5]], "relaxed_in": "r²SCAN", "starting_structure": "a calculated one from the Alexandria database"}, "values": {"plasma_frequency_eV": 1.99, "rms_fermi_velocity_1e5_m_per_s": 2.83, "resistivity_times_mean_free_path_1e-16_ohm_m2": 39.7, "lowest_plasma_frequency_eV": 1.77, "highest_plasma_frequency_eV": 2.36, "resistivity_times_mean_free_path_along_best_axis_1e-16_ohm_m2": 31.7, "resistivity_times_mean_free_path_along_worst_axis_1e-16_ohm_m2": 45.4}, "ground_state": {"method": "r²SCAN", "program": "dft", "energy_above_hull_meV_per_atom": 47, "magnetic_order": "none"}, "notes_on_the_results": {"notes": ["The plasma frequency is 1.77 eV in the ab plane and 2.36 along c, with a root mean square of 1.99. On their own k-mesh, these sums have 0.34 states per eV and atom at the Fermi level.", "The resistivity times λ is 45.4 × 10⁻¹⁶ Ω m² in the ab plane and 31.7 along c, with a harmonic mean of 39.7."]}, "run_times": {"this_property": ["r²SCAN single point with band energies (10 atoms, 250 k-points, bands at 54 k-points): 14 s on 4 vCPUs (AMD EPYC).", "r²SCAN single point with band energies, 13 runs (10 atoms, 250 k-points): from 7 s (bands at 120 k-points) to 25 s (bands at 1,615 k-points) on 16 vCPUs, summing to 3.2 min.", "BoltzTraP2, band interpolation and Boltzmann transport, 5 runs (10 atoms, 6 bands): from 3 s (54 irreducible k-points) to 21 s (1,815 irreducible k-points) on 4 vCPUs (AMD EPYC), summing to 34 s.", "BoltzTraP2, band interpolation and Boltzmann transport (10 atoms, 6 bands, 4,845 irreducible k-points): 2.5 min on 32 vCPUs (AMD EPYC).", "Together these used 2.3 vCPU-hours."]}}